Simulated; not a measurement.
{"formula": "TiS3", "space_group": "P2_1/m", "property": "relaxed structure and ground state", "method": {"name": "OFR2", "program": "VASP 6.6.1", "in_general": "The crystal is relaxed with density functional theory in VASP, a plane-wave PAW code, using OFR2, a meta-GGA functional that takes the density's Laplacian in place of the orbitals' kinetic energy, with spin. DFT starts from a learned potential's guess (PET-MAD or PET-OMat) where that lies near the starting structure, and from the starting structure too where the guess goes far. A few collinear magnetic orders are tried wherever a moment survives, and the relaxation keeps the starting symmetry unless such an order lowers it. All this is at 0 K, for perfectly ordered crystals, without zero-point energy, spin–orbit coupling, a Hubbard U or long-range dispersion forces. VASP gives the energies, forces and stresses, and our own optimiser moves the atoms and the cell, with the stress corrected for the finite cutoff. In our tests 14 of 17 magnets with up to four atoms gave a result, for 4 to 38 core-hours each, and most larger ones hadn't after three hours on 16 CPUs. Its stress missed its energy's slope by enough to move the volumes of elemental H, Mn and Fe by 4 to 5%, and its forces on Zr were noisy by up to 0.08 eV/Å. Two elements that it doesn't take here converged in it to energies that seem too low by over 0.1 eV per atom, and a compound could do the same.", "caveats": ["In our tests this functional took one or more elements, which it isn't run on, to energies that seem too low by over 0.1 eV per atom. A compound could do the same."]}, "structure": {"cell": {"a": 4.976, "b": 3.387, "c": 8.893, "beta": 97.52}, "sites": [["Ti", "2e", 0.2149, 0.25, 0.3491], ["S", "2e", 0.0314, 0.25, 0.8193], ["S", "2e", 0.6203, 0.25, 0.8208], ["S", "2e", 0.7381, 0.25, 0.4501]], "relaxed_in": "OFR2", "starting_structure": "a measured one from the Crystallography Open Database", "before_relaxation": {"space_group": "P2_1/m", "cell": {"a": 4.948, "b": 3.379, "c": 8.748, "beta": 97.62}, "sites": [["Ti", "2e", 0.2128, 0.25, 0.349], ["S", "2e", 0.0386, 0.25, 0.8236], ["S", "2e", 0.6117, 0.25, 0.827], ["S", "2e", 0.7399, 0.25, 0.4486]]}}, "values": {"volume_Å3_per_atom": 18.58, "density_g_per_cm3": 3.22, "formation_energy_eV_per_atom": -1.103, "band_gap_eV": 0.4, "least_direct_gap_eV": 0.41, "magnetic_order": "none"}, "measured": ["Measured at 293 K: a = 4.948 Å, b = 3.379 Å, c = 8.748 Å and β = 97.62° (Lipatov et al., Nanoscale, 2015; COD 1520546). The relaxed volume is 2.5% larger. In the measured cell, the relaxed fractional coordinates put every atom within 0.08 Å of its measured place. One S atom's nearest S in the measured crystal lies at 2.12 Å, and in the relaxed one those two lie 2.05 Å apart. Either the calculation or the measurement may be at fault, since published coordinates are often much less sure than the cell."], "notes_on_the_results": {"notes": ["Relaxed TiS₃: space group P2_1/m, 8 atoms in the primitive cell, 18.58 Å³ per atom, 3.22 g/cm³", "Neighbours: Ti has 8 S (2 at 2.45, 4 at 2.48 and 2 at 2.64 Å). S1 has 1 S at 2.05 Å and 2 Ti at 2.48 Å. S2 has 1 S at 2.05 Å and 2 Ti at 2.48 Å. S3 has 4 Ti (2 at 2.45 and 2 at 2.64 Å). The shortest Ti–Ti distance is 3.39 Å.", "The strongest bonds, judged by their lengths, form layers, and the shortest contact between those is S–S at 3.68 Å.", "Formation energy: −1.103 eV per atom, from hcp Ti (space group P6_3/mmc) and orthorhombic S₈ (space group Fddd).", "Magnetism: no moments. No lower state came from starting with parallel or opposed spins.", "Band gap (OFR2): 0.40 eV, indirect, from Γ to the zone-boundary point k = (0, 0, 0.5). The least direct gap is 0.41 eV, at the zone-boundary point k = (0, 0, 0.5). Here k is in the reciprocal axes of the conventional cell."]}, "run_times": {"this_calculation": ["VASP, OFR2 single point, 4 runs (8 atoms): from 70 s (36 k-points, spin-polarised, light settings) to 2.5 min (144 k-points) on 4 vCPUs (AMD EPYC), summing to 6.1 min.", "The learned potential PET-OMat, finite-difference Hessian to precondition DFT's relaxation, 2 runs (8 atoms): 11 to 13 s each on 4 vCPUs (AMD EPYC).", "VASP, OFR2 relaxation, 2 runs (8 atoms): 3.7 min (144 k-points, 3 steps) and 4.7 min (72 k-points, 6 steps) on 16 vCPUs.", "VASP, OFR2 single point with band energies (8 atoms, 144 k-points, bands at 288 k-points): 2.7 min on 16 vCPUs (Intel Xeon).", "Together these used 3.4 vCPU-hours."]}}